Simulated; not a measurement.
{"formula": "FeNbO3F", "space_group": "P2_1/m", "property": "altermagnetism and spin splitting", "method": {"name": "r²SCAN+U (U = 2.5 eV on Fe)", "program": "our DFT code", "known_error": "Its classing of a given order agreed with a second analysis for all 137 antiferromagnets in our tests, so it is as sure as the calculated order and structure."}, "notes": ["The remaining notes are on the crystal's structure and ground state.", "In our tests on oxides, the gap in r²SCAN with a U missed measured ones by 0.5 eV on average, and was about as often too wide as too narrow.", "r²SCAN+U can choose the wrong magnetic order, or give one to a crystal that really has none."], "values": {"is_altermagnet": false, "largest_spin_moment_within_a_sphere_μB": 3.36}, "structure": {"cell": {"a": 6.462, "b": 3.692, "c": 6.758, "beta": 111.6}, "sites": [["Fe", "2e", 0.1399, 0.25, 0.1978], ["Nb", "2e", 0.3297, 0.25, 0.78], ["O", "2e", 0.0936, 0.25, 0.8852], ["O", "2e", 0.1884, 0.25, 0.4995], ["O", "2e", 0.581, 0.25, 0.1406], ["F", "2e", 0.6473, 0.25, 0.7534]], "relaxed_in": "r²SCAN+U (U = 2.5 eV on Fe)", "starting_structure": "a calculated one from the Open Quantum Materials Database"}, "ground_state": {"method": "r²SCAN+U", "program": "our DFT code", "energy_above_hull_meV_per_atom": 26, "magnetic_order": "antiferromagnetic"}, "repeats": [{"of": "an analysis of altermagnetism", "report": ["VASP calculated it again in r²SCAN+U, from its magnetic order and with no atom moved. The largest moment in an atom's sphere is 3.38 μB, where it was 3.36.", "Spin symmetry: it isn't an altermagnet, since a translation takes one spin's atoms to the other's, which makes the two spins' bands the same at every k-point. None of the orders that the ground state searched is one.", "VASP made no search of its own for magnetic orders."], "run_times": {"this_calculation": ["Our DFT code, r²SCAN+U single point, 3 runs (24 atoms, spin-polarised): from 10 s (36 k-points) to 20 s (128 k-points) on 16 vCPUs (AMD EPYC), summing to 41 s.", "Our DFT code, r²SCAN+U single point (24 atoms, 16 k-points, spin-polarised, light settings): 16 s on 4 vCPUs (AMD EPYC).", "Our DFT code, r²SCAN+U search for the lowest filling of the orbitals, 2 runs (24 atoms, 8 k-points, spin-polarised, light settings): 22 s to 2.4 min each on 4 vCPUs (AMD EPYC)."]}}], "notes_on_the_results": {"notes": ["In the calculated order, spins are parallel out to 5.27 Å, and opposed in all of the Fe–Fe pairs at 5.37 Å and in none at 6.13 Å. The real crystal's pattern can be another.", "It isn't an altermagnet, since a translation takes one spin's atoms to the other's, which makes the two spins' bands the same at every k-point. None of the orders that were searched is one.", "The remaining notes are on the crystal's structure and ground state.", "The crystal's relaxation began in space group P-1 with 12 atoms in the primitive cell, and ended within 0.03 Å of the higher symmetry of space group P2_1/m."]}}